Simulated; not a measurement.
{"property": "XPS core-level shifts at a defect", "host": "germanium", "formula": "Ge", "space_group": "Fd-3m", "defect": "Al on a site of Ge next to a vacancy of Ge", "symbol": "Al_Ge–v_Ge(-3)", "charge": -3, "series": ["Core-level shifts of Al in germanium", "Core-level shifts of the host's atoms around a guest on a site of Ge next to a vacancy of Ge in germanium"], "method": "Every value is calculated by DFT, and not measured, in the plane-wave PAW program VASP 6.6.1. The cell has 216 sites, on the measured lattice (at 298 K, doi:10.1107/S0021889875010965), with one mean-value k-point, a cutoff of 410 eV, a finer grid for the density than usual and the PAW files Al_GW and Ge_GW. The Ge that gets a hole has Ge_d_GW instead, whose d shell is in the valence, both with the hole and without, but not in the relaxation or the table of atoms. The start is the lowest state of this charge in an earlier search of many sites, shapes and spins, in r²SCAN and HSE06. Its relaxation is in the meta-GGA r²SCAN, as a closed shell. That state's bonds, charges and core levels are used to choose at most three atoms, within 5.5 Å of the defect. On that structure, r²SCAN, the screened hybrid HSE06 and the GGA PBEsol give each one's binding energy as the difference of two total energies (ΔSCF), without and with a whole core hole. Its electron leaves the cell, the valence electrons relax, and the atoms and the other core electrons are held. The hole has no spin, and there is no spin–orbit coupling. Such an energy holds a constant of the PAW file, so only its shift is given, from a reference in the same supercell. Our own code aligns each cell with the perfect one by its far atoms' core levels, and takes out the potential of a charged defect's images, as Kumagai and Oba's point charges (Phys. Rev. B 89, 195205) in the crystal's calculated static permittivity. Bader charges are from critic2, with the smooth valence density summed in the whole density's basins, so they can differ from all-electron ones. The warm-ups start from neutral atoms' density, which in a charged cell draws a harmless warning from VASP's mixer (BRMIX).", "definitions": "A positive shift is to a higher binding energy. It's that between two peaks of one sample, with one Fermi level, in the limit of few defects. A defect that moves the Fermi level also moves all the peaks together, which isn't counted. A charged defect's own potential is counted, with no screening by free carriers or by a nearby defect of the other sign. The initial-state part is from the Kohn–Sham core level in the ground state, and the screening part is the rest, which is negative where the electrons screen the hole better than at the reference. The final state is the one that an SCF with a closed shell reached, and there are no satellites, widths or intensities. Few atoms lie beside a dilute defect, so a shift doesn't show that its peak could be seen. A small v is a vacancy.", "lab_check": "This method missed its lab check, whose mark was a mean miss of 25%. On 36 shifts of a host's atom with one or two known bonds changed, r²SCAN's mean miss was 0.63 eV, or 56% of the measured shifts' mean size (59% in HSE06 and 52% in PBEsol). Of the 34 that were measured at 0.3 eV or more, it gave 33 the right sign and 1 almost no shift, but it gave the smaller shift of Si–H in silicon the wrong sign. All are lines of O, C, Si, Ge or As, so no metal's line was checked, and none was measured at a lone defect in a bulk crystal. They are of the same bond at a surface, at an interface or in a film, where its strain, screening and charge differ. Our shift was too large in 13 of the 14 where our defect was charged (mostly O–H), and too small in 15 of the 22 where it was neutral. On 6 shifts between two forms of a guest, mostly in heavily doped or implanted samples, r²SCAN's mean miss was 2.55 eV (89%), with every sign right. Most of that miss is from two shifts in SiO₂ between forms of opposite charge, which it made about 2.5 times too large.", "known_error": "In our tests in r²SCAN, a cell about twice as large moved 35 shifts at 16 charged defects by a mean 0.02 eV (1.5% of their mean size) and at most 0.08, and 12 shifts at 6 neutral ones by a mean 0.04 eV (6%) and at most 0.15, at a deep defect in silicon. A cutoff of 600 eV with harder PAW files for the light elements moved 20 shifts by a mean 0.01 eV (0.7%). Like atoms' core levels in the perfect cells differ by up to 0.04 eV, and mostly by under 0.01, so a shift of under 0.1 eV means little. Searching 61 defects again, with three times the random moves, found a lower state at 7 of their 183 stable charges (4%).", "notes": ["With one k-point, atoms that should be alike beside a deep defect in silicon can differ in their places and shifts, and the most shifted of them is the one given. This host's narrow gap probably gives it the same error.", "In our tests on a few gas molecules, the frozen core of this PAW file for Al put two Al 2p shifts a mean 0.15 eV (12%) off all-electron ΔSCF's in PySCF."], "lines": [{"line": "Al 2p", "atom": "Al1", "which": "the defect's own Al", "neighbours_in_r²SCAN": "6 Ge at 2.72 to 2.73 Å", "Bader_charge_in_r²SCAN_e": 1.65, "against": "the line of Al_Ge(-1) in the same crystal", "shift_eV": {"r²SCAN": 0.67, "HSE06": 0.78}, "no_value": {"PBEsol": "In the ground state, electrons spilt into the conduction band."}, "agreement_between_methods": "The two methods agree on the sign. They span 0.11 eV, or 15% of their mean size.", "parts_in_r²SCAN_eV": {"initial_state": 0.83, "screening": -0.16}, "alignment_and_images_included_in_r²SCAN_eV": -0.33, "reference_sites_in_r²SCAN": [{"neighbours": "4 Ge at 2.44 to 2.45 Å", "Bader_charge_e": 1.84}]}, {"line": "Ge 2p", "atom": "Ge7", "which": "the Ge whose bonds the defect changes most, or one of several such, which is on or near a site of its own, 2.2 Å from the nearest part of the defect", "neighbours_in_r²SCAN": "3 Ge at 2.46 to 2.53 Å and 1 Al at 2.72 Å", "Bader_charge_in_r²SCAN_e": -0.24, "against": "the line of Ge in the perfect crystal", "shift_eV": {"r²SCAN": -1.0, "HSE06": -1.01}, "no_value": {"PBEsol": "In the ground state, electrons spilt into the conduction band."}, "agreement_between_methods": "The two methods agree on the sign. They span 0.01 eV, or 1% of their mean size.", "parts_in_r²SCAN_eV": {"initial_state": -0.96, "screening": -0.04}, "alignment_and_images_included_in_r²SCAN_eV": -0.47, "reference_sites_in_r²SCAN": [{"neighbours": "4 Ge at 2.45 Å", "Bader_charge_e": 0.0}]}], "structure_in_r²SCAN": {"shape": "One Al lies between the sites, with 6 Ge at 2.72 to 2.73 Å. A 4-fold site of Ge is empty, 1.22 Å from the Al. A 4-fold site of Ge is empty, 1.23 Å from the Al. The two empty sites are 2.45 Å apart.", "largest_force_eV_per_Å": 0.03, "triplet_above_the_closed_shell_at_this_structure_and_k_point_eV": 0.53, "nearest_and_most_shifted_atoms": {"columns": "atom, x, y and z (Å from the defect's middle), Bader charge (e), and initial-state shift (eV; Al 2p and Ge 2p) from its own site in the perfect crystal, or for one of the defect's own atoms from its reference. The initial-state shifts of Ge are rough here, with the d shell frozen, which has moved them by up to 0.6 eV, or more than their size", "rows": ["Al1 -0.002 0.000 -0.003 +1.65 +0.83", "Ge2 1.873 1.872 -0.660 -0.24 -0.90", "Ge3 -1.871 -1.871 0.663 -0.24 -0.90", "Ge4 1.871 -0.691 1.855 -0.24 -0.87", "Ge5 -0.692 1.871 1.854 -0.24 -0.87", "Ge6 0.695 -1.871 -1.853 -0.24 -0.87", "Ge7 -1.871 0.696 -1.854 -0.24 -0.87", "Ge8 0.623 3.390 3.391 +0.00 -0.40", "Ge9 3.391 0.623 3.392 +0.00 -0.40", "Ge10 -0.622 -3.390 -3.389 +0.00 -0.40", "Ge11 -3.389 -0.622 -3.389 +0.00 -0.40", "Ge12 -3.397 -3.399 -0.631 +0.00 -0.44", "Ge13 3.400 3.399 0.634 +0.00 -0.44", "Ge14 -0.731 -3.504 2.124 -0.04 -0.74", "Ge15 0.734 3.505 -2.121 -0.04 -0.74", "Ge16 -3.503 -0.732 2.124 -0.04 -0.74", "Ge17 3.519 -2.141 0.739 -0.04 -0.74", "Ge18 -2.140 3.520 0.739 -0.04 -0.74"]}, "references": {"Al_Ge(-1)": "One Al lies on a 4-fold site of Ge, with 4 Ge at 2.44 to 2.45 Å."}, "primitive_cell_Å": ["0.0000 2.8289 -2.8289", "-2.8285 -2.8288 0.0000", "0.0000 2.8289 2.8289"], "supercell_matrix": [[3, 6, 3], [3, 0, 3], [3, 0, -3]], "nearest_image_Å": 17}, "run_times": ["r²SCAN relaxation in VASP, with core levels and a triplet's single point, 2 runs (215 to 216 atoms): 1,029 to 1,289 s each on 16 vCPUs (AMD EPYC).", "r²SCAN relaxation of the perfect cell in VASP, with core levels (216 atoms): 403 s on 16 vCPUs (AMD EPYC).", "r²SCAN single point in VASP, and its Bader charges in critic2, 3 runs (215 to 216 atoms): 829 to 897 s each on 16 vCPUs (AMD EPYC).", "r²SCAN single points without a core hole and with each, in VASP, from a semilocal warm-up, 4 runs (215 to 216 atoms): 691 to 1,184 s each on 16 vCPUs (AMD EPYC).", "HSE06 single point without a core hole, in VASP, from a semilocal warm-up, 5 runs (215 to 216 atoms): 1,335 to 3,044 s each on 16 vCPUs (AMD EPYC, Intel Xeon).", "HSE06 single point with a core hole, in VASP, from a semilocal warm-up, 4 runs (215 to 216 atoms): 1,995 to 2,609 s each on 16 vCPUs (AMD EPYC).", "PBEsol single points without a core hole and with each, in VASP, from a semilocal warm-up, 4 runs (215 to 216 atoms): 379 to 493 s each on 16 vCPUs (AMD EPYC, Intel Xeon).", "PBEsol single point without a core hole, in VASP, from a semilocal warm-up (216 atoms): 180 s on 16 vCPUs (AMD EPYC)."]}